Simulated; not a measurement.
{"formula": "ZnSiF6·6H2O", "space_group": "R-3", "property": "relaxed structure and formation energy", "method": {"name": "r²SCAN+rVV10", "program": "dft", "known_error": "On molecular and organic crystals with hydrogen in our tests, none with a Hubbard U, it put 14 formation energies 0.1 eV per atom below their measured enthalpies, and made volumes 5% too small, on average. Its competing phases and elements may have used any of our builds. Put on one zero, their energies agreed within 0.13 meV per atom in nine of ten, but about one magnetic run in fifty ended in another state."}, "notes": ["The hull is built from a list of measured and predicted phases of these elements, in the same method. Most of those were relaxed by a learned potential and then loosely by DFT, which in a few left the potential's cell as it was.", "The formation energy leaves out zero-point energy, which matters with so much hydrogen.", "The cohesive energy is relative to free atoms, and not to free molecules.", "A label such as H1 counts that element's sites, in the structure's order.", "In a crystal of molecules, the gap in r²SCAN+rVV10 was typically 35 to 45% narrower than by G₀W₀ in our tests."], "caution": "Some of these results are doubtful; see the notes after them.", "structure": {"cell": {"a": 9.125, "c": 9.337}, "sites": [["Zn", "3a", 0, 0, 0], ["H", "18f", 0.0336, 0.1943, 0.7759], ["H", "18f", 0.0351, 0.5588, 0.791], ["Si", "3b", 0, 0, 0.5], ["O", "18f", 0.0035, 0.8138, 0.1255], ["F", "18f", 0.1188, 0.1711, 0.6045]], "relaxed_in": "r²SCAN+rVV10", "before_relaxation": {"source": "a calculated one from the Materials Project", "space_group": "R-3", "cell": {"a": 9.563, "c": 9.841}, "sites": [["Zn", "3a", 0, 0, 0], ["H", "18f", 0.0133, 0.1787, 0.7793], ["H", "18f", 0.0367, 0.5789, 0.7749], ["Si", "3b", 0, 0, 0.5], ["O", "18f", 0.0037, 0.8203, 0.1223], ["F", "18f", 0.0336, 0.1608, 0.6009]]}}, "values": {"formation_energy_eV_per_atom": -1.741, "energy_above_hull_meV_per_atom": 0, "cohesive_energy_eV_per_atom": 3.93, "band_gap_eV": 5.76, "gap_is_direct": false, "least_direct_gap_eV": 6.0, "density_g_per_cm3": 2.33, "volume_Å3_per_atom": 8.63, "magnetic_order": "none", "dimensions_of_bonding": 0, "is_polar": false, "nearest_neighbours_Å": {"H–O": 0.97, "Si–F": 1.69, "Zn–O": 2.08}, "neighbours": {"Zn": "6 O at 2.08 Å [ZnO₆ octahedron]", "H1": "1 O at 0.97 Å, facing 1 F at 1.84 Å (O–H···F 166°)", "H2": "1 O at 0.97 Å, facing 1 F at 1.80 Å (O–H···F 161°)", "Si": "6 F at 1.69 Å [SiF₆ octahedron]", "O": "2 H at 0.97 Å (109° apart) and 1 Zn at 2.08 Å", "F": "1 Si at 1.69 Å"}, "lowest_mixture_of_other_formulas": [{"formula": "(H3O)2SiF6·4H2O", "space_group": "P2_1/c", "share_of_atoms": 0.831, "formation_energy_eV_per_atom": -1.651, "structure_is_from": "the Materials Project"}, {"formula": "Zn(OH)F", "space_group": "P2_12_12_1", "share_of_atoms": 0.123, "formation_energy_eV_per_atom": -1.851, "structure_is_by_analogy": true}, {"formula": "ZnF2", "space_group": "P4_2/mnm", "share_of_atoms": 0.023, "formation_energy_eV_per_atom": -2.619, "structure_is_from": "the Materials Project"}, {"formula": "SiO2", "space_group": "P3_221", "share_of_atoms": 0.023, "formation_energy_eV_per_atom": -3.055, "structure_is_from": "the Materials Project"}], "energy_above_that_mixture_meV_per_atom": -11}, "measured": ["Measured: density 2.1 g/cm³.", "Measured: density 2.104 g/cm³ (298 K)."], "notes_on_the_results": {"notes": ["DFT reaches this structure both by itself and after a learned potential has taken the relaxation's first steps. No distortion of lower symmetry was looked for, except any that an order of spins or orbitals brings, so the crystal may be unstable against one.", "The crystal's relaxation moved far from the starting structure.", "The strongest bonds, judged by their lengths, form separate ZnO₆H₁₂ and SiF₆ groups, and the shortest contact between those is H–F at 1.80 Å. Between atoms other than H it is O–F at 2.74 Å.", "The formation energy is relative to hcp Zn, H₂ molecules, diamond Si, O₂ molecules and F₂ molecules.", "The Zn(OH)F in the mixture lies 28 meV per atom below a measured form, which is in space group Pnma (COD 9014902).", "No moments survive from a start with parallel spins.", "The band gap is indirect, from the zone-boundary point k = (0, 1, 0.5) to Γ. The least direct gap lies at Γ. Here k is in the reciprocal axes of the conventional cell."]}, "run_times": {"relaxation_and_ground_state": ["The learned potential PET-MAD, first guess at the structure, which DFT may not use (26 atoms): 20 s on 4 vCPUs (AMD EPYC).", "r²SCAN+rVV10 single point, 2 runs (26 atoms, 54 k-points, spin-polarised): 7 to 10 s each on 16 vCPUs (Intel Xeon).", "r²SCAN+rVV10 relaxation, 4 runs (26 atoms): from 8 s (160 k-points, 2 steps) to 12 s (3×3×3 k-mesh, 8 steps) on 16 vCPUs (Intel Xeon), summing to 39 s.", "r²SCAN+rVV10 single point with band energies (26 atoms, 54 k-points, bands at 62 k-points): 8 s on 16 vCPUs (Intel Xeon).", "r²SCAN+rVV10 single point with band energies (26 atoms, 54 k-points, bands at 6 k-points): 9 s on 4 vCPUs (Intel Xeon).", "Together these used 19 vCPU-minutes."]}}